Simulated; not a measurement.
{"formula": "LaHf4N6", "space_group": "Cmcm", "property": "Bader charges", "method": {"name": "r²SCAN, with Bader's analysis of the density", "program": "our DFT code", "known_error": "In our tests on over 100 crystals, our DFT code's and VASP's mean charges of an element differed by 0.01 e in the median, and by about 0.3 e at most, in perchlorates, where our DFT code's match a calculation with all the electrons."}, "notes": ["Sites are numbered by element in the order of the structure's list, and are given only where an element's atoms differ by 0.05 e or more.", "A Bader charge is not an oxidation state: in a salt it's usually smaller, and in an alloy it also counts how the atoms share the space.", "Our own script averages the atoms' charges, and gives any maximum of the density on a bond between two like atoms of a non-metal or metalloid to those atoms.", "Electrons between the atoms, as in an electride, count as an atom's unless the density has a maximum there.", "The values leave out spin–orbit coupling."], "values": {"mean_charges_e": {"La": 1.84, "Hf": 2.3, "N": -1.84}, "charges_of_unlike_sites_e": {"N1": -1.92, "N2": -1.71, "N3": -1.91, "N4": -1.79}, "mean_basin_volumes_Å3": {"La": 17.5, "Hf": 10.8, "N": 13.5}}, "structure": {"cell": {"a": 3.218, "b": 10.665, "c": 16.536}, "sites": [["La", "4c", 0, 0.1507, 0.25], ["Hf", "8f", 0, 0.1047, 0.6349], ["Hf", "8f", 0, 0.3694, 0.5464], ["N", "4a", 0, 0, 0], ["N", "4c", 0, 0.8251, 0.25], ["N", "8f", 0, 0.2699, 0.0813], ["N", "8f", 0, 0.4683, 0.653]], "relaxed_in": "r²SCAN", "starting_structure": "a calculated one from the Alexandria database"}, "ground_state": {"method": "r²SCAN", "program": "our DFT code", "energy_above_hull_meV_per_atom": 0, "magnetic_order": "none"}, "run_times": {"this_property": ["Our DFT code, r²SCAN single point with Bader charges (22 atoms, 300 k-points): 43 s on 16 vCPUs (Intel Xeon)."]}}